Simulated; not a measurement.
{"formula": "TaRuTe4", "space_group": "Pmn2_1", "property": "plasma frequency and Fermi velocity", "method": {"name": "r²SCAN+rVV10", "program": "The DFT code and BoltzTraP2 26.3.1", "known_error": "In our tests on 28 metals, its plasma frequencies missed the measured ones by 13% in the median and were mostly too high, most of all in the magnets Fe and FeSn, at 1.7 and 2.6 times the measured."}, "notes": ["BoltzTraP2 interpolated the bands from 432 irreducible k-points. The sums over the Fermi surface are at 300 K, without spin–orbit coupling. The plasma frequency is Drude's, unscreened. All electrons are taken to have one mean free path λ, which isn't calculated. Correlations that make electrons heavier are left out."], "values": {"plasma_frequency_eV": 1.74, "rms_fermi_velocity_1e5_m_per_s": 2.51, "resistivity_times_mean_free_path_1e-16_ohm_m2": 46.0, "lowest_plasma_frequency_eV": 0.96, "highest_plasma_frequency_eV": 2.66, "resistivity_times_mean_free_path_along_best_axis_1e-16_ohm_m2": 20.8, "resistivity_times_mean_free_path_along_worst_axis_1e-16_ohm_m2": 145}, "structure": {"cell": {"a": 3.733, "b": 12.491, "c": 13.365}, "sites": [["Ru", "2a", 0, 0.0362, 0], ["Ru", "2a", 0, 0.2681, 0.4858], ["Ta", "2a", 0, 0.5511, 0.0022], ["Ta", "2a", 0, 0.7809, 0.4871], ["Te", "2a", 0, 0.0739, 0.3946], ["Te", "2a", 0, 0.1692, 0.8436], ["Te", "2a", 0, 0.3418, 0.1025], ["Te", "2a", 0, 0.3987, 0.6456], ["Te", "2a", 0, 0.5718, 0.3901], ["Te", "2a", 0, 0.6892, 0.8487], ["Te", "2a", 0, 0.8419, 0.0897], ["Te", "2a", 0, 0.9224, 0.6369]], "relaxed_in": "r²SCAN+rVV10", "starting_structure": "a calculated one from the Materials Project"}, "ground_state": {"method": "r²SCAN+rVV10", "program": "dft", "energy_above_hull_meV_per_atom": 26, "magnetic_order": "none"}, "notes_on_the_results": {"notes": ["The plasma frequency is 2.66 eV along a, 1.07 along b and 0.96 along c, with a root mean square of 1.74. On their own k-mesh, these sums have 0.48 states per eV and atom at the Fermi level.", "The resistivity times λ is 20.8 × 10⁻¹⁶ Ω m² along a, 96.7 along b and 145 along c, with a harmonic mean of 46.0."]}, "run_times": {"this_property": ["r²SCAN+rVV10 single point with band energies, 7 runs (24 atoms, 108 k-points): from 57 s (bands at 32 k-points) to 4.0 min (bands at 320 k-points) on 16 vCPUs (AMD EPYC), summing to 19 min.", "BoltzTraP2, band interpolation and Boltzmann transport, 4 runs (24 atoms, 10 bands): from 2 s (32 irreducible k-points) to 3 s (432 irreducible k-points) on 4 vCPUs, summing to 9 s.", "Together these used 5.2 vCPU-hours."]}}